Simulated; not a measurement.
{"film": "amorphous In–Zn oxide (In:Zn = 1:2)", "defect": "an oxygen vacancy", "method": "Plane-wave PAW DFT in VASP 6.6.1, with the potentials In_d, Ga_d_GW, Zn, O and H, at 450 eV, in a periodic amorphous cell of about 72 metal atoms, made self-consistent at the one k-point (¼, ¼, ¼). Each run begins with a rough one in PBEsol, which in a charged cell gives a BRMIX warning, as it starts from neutral atoms. Every run is a single point at a structure that r²SCAN relaxed in our DFT code, in a cell that a learned potential had quenched. A defect's structure is a minimum from a search about one site. It needn't be the lowest there, nor its charge the stable one. The cell has one defect for about 100 O, and a uniform background cancels any charge. Its O are matched to the perfect film's by the least movement, which also names any vacant site, and a distance from the defect is from the nearest of that site and its H. r²SCAN and LAK are meta-GGAs, and HSE06 is a screened hybrid. A quadrupole coupling, as NMR sees it, is C_Q = eQV_zz/h, where V_zz is the largest principal value in size of the electric field gradient at the nucleus, with the atoms at rest and no spin. η is that tensor's asymmetry, from 0 to 1, and near 1 the sign of C_Q means little. Q is 2.85783 for ²H, −25.58 for ¹⁷O, 772 for ¹¹⁵In, 107 for ⁷¹Ga and 122 for ⁶⁷Zn, in mb (Pyykkö, Mol. Phys. 116, 1328, 2018), the last good to 8%. The cores are frozen, so their polarisation is left out. The atoms described are any H, any hydroxyl's O, the nearest metal to any H on metal and, where electrons are trapped, the nearby metal or pair of metals whose spheres gain most s electrons in r²SCAN. Beside an H, those must also match the metals that hold the electrons in our DFT code. If that leaves no O or no metal, the most changed one is added, which is that within 4 Å whose 1s level the defect moves most, up or down. In, Ga and Zn count as bonded to O within 2.65, 2.35 and 2.5 Å, and to H within 2.45, 2.2 and 2.25, and H to O within 1.3.", "film's_making": "The film is modelled by 7 cubic, periodic and stoichiometric cells of 156 atoms, with no surface and no hydrogen of their own. A learned potential cooled each from a melt, at 10 K/ps from 1,900 to 700 K, at no pressure. 1 more of this film's cells was dropped for beginning to crystallise. r²SCAN relaxed the cells to zero pressure, though a cube keeps a shear stress of about 1 GPa, and aged them: it put a vacancy (neutral, and +2) or a proton at each O, or a hydride beside each metal atom, relaxed, undid that and relaxed again, and kept any form that was over 0.04 eV lower with no O–O or metal–metal bond. A wider search can still find lower ones. A sputtered or ALD film isn't made so, and its structure may differ.", "known_errors": "Against PySCF's r²SCAN with all electrons in 11 small molecules, the gradients at In, Ga and Zn were on average 10 to 12% too small with the usual potentials, and 2 to 4% with semicore ones, which free the next s and p shells. With either they were about 4% too small at O, and 3% too large at H. In four cells of amorphous InGaZnO₄, semicore potentials raised In's by 10%, Ga's by 9% and Zn's by 4%. No value here is corrected for that. In five defects' cells with the usual potentials, a cutoff of 600 eV or four k-points moved an element's in r²SCAN by under 1% on average. No larger cell was tried, and no second code has repeated a film.", "lab_check": "Against seven measured couplings of Zn, Ga and O in crystalline oxides and hydroxides, r²SCAN's median miss was 20%, which misses our bar of 15%, LAK's 20% and HSE06's 18%. r²SCAN's were 20 to 26% too small at three Ga, 43% at the one Zn, and up to 17% too large at three O. With semicore potentials, which we tried afterwards, its median miss was 18%. We found none at In or H, or in a film.", "series": "Quadrupole couplings: oxygen vacancies in amorphous In–Zn oxide (In:Zn = 1:2)", "cell": {"name": "cell 2, site 94", "atoms_with_no_defect": "In24 Zn48 O84", "side_Å": 12.53, "film's_density_g/cm³": 6.17}, "charge": "0", "metals_about_the_vacant_site_in_the_perfect_film": "InZn3", "atoms_within_4_Å_of_the_defect_or_described_below,_by_their_numbers_in_this_cell,_xyz_in_Å": "the vacant site: 0.00 0.00 0.00; In 23: -0.99 -0.84 0.11; Zn 34: 0.20 0.87 -1.49; Zn 28: 1.50 -1.48 -1.22; Zn 26: -0.40 2.11 1.38; O 73: 0.21 2.59 -0.41; O 107: -0.66 -1.58 2.09; O 111: 2.02 -1.93 0.63; O 135: -3.06 -0.63 -0.42; O 115: -1.57 1.44 -2.43; O 108: -1.47 -2.89 -0.43; O 98: -2.23 1.83 1.56; O 86: 2.73 -0.20 -1.98; Zn 67: 3.28 -0.47 1.06; O 145: 0.85 1.18 -3.27; O 84: 0.85 2.17 2.78; O 130: 0.63 -2.66 -2.54; In 11: 1.32 -2.08 2.90; Zn 57: -3.65 1.00 0.59; Zn 30: -3.21 0.58 -2.05; O 88: 3.52 1.43 0.94", "about_this_form": ["Zn 26 gains under 0.2 e of Bader charge in our DFT code's r²SCAN, or a tenth of the two trapped electrons, so it isn't counted as sharing them."], "nuclei": [{"nucleus": "¹⁷O of atom 98", "is": "the most changed O within 4 Å", "neighbours_(and_how_many_O_each_metal_has)": "Zn at 1.86 Å (3 O), Zn at 1.90 Å (4 O), Zn at 1.94 Å (4 O)", "from_the_defect_Å": 3.28, "in_the_perfect_film": "Zn at 1.96 Å (4 O), Zn at 2.00 Å (4 O), Zn at 2.04 Å (4 O), In at 2.30 Å (6 O)", "moved_from_there_Å": 0.37, "in_the_perfect_film_in_r²SCAN": {"C_Q_MHz": 4.77, "η": 0.62}, "C_Q_MHz": {"r²SCAN": 5.26, "LAK": 4.93, "HSE06": 5.46}, "η": {"r²SCAN": 0.6, "LAK": 0.6, "HSE06": 0.6}}, {"nucleus": "¹¹⁵In of atom 23", "is": "a metal with a share of the trapped electrons", "neighbours": "O at 2.14, 2.15 and 2.17 Å; nearest metal Zn at 2.63 Å", "from_the_defect_Å": 1.3, "in_the_perfect_film": "O at 2.12, 2.12, 2.14, 2.27, 2.30 and 2.33 Å; nearest metal Zn at 2.91 Å", "moved_from_there_Å": 1.1, "s_electrons_gained_in_r²SCAN": 0.18, "in_the_perfect_film_in_r²SCAN": {"C_Q_MHz": -158, "η": 0.57}, "C_Q_MHz": {"r²SCAN": -314, "LAK": -329, "HSE06": -337}, "η": {"r²SCAN": 0.9, "LAK": 0.85, "HSE06": 0.9}}, {"nucleus": "⁶⁷Zn of atom 26", "is": "a metal that gains s electrons but holds little of the trapped ones", "neighbours": "O at 1.86, 1.87 and 1.95 Å; nearest metal Zn at 3.09 Å", "from_the_defect_Å": 2.55, "in_the_perfect_film": "O at 1.89, 1.95, 2.00 and 2.17 Å; nearest metal Zn at 2.89 Å", "moved_from_there_Å": 0.4, "s_electrons_gained_in_r²SCAN": 0.05, "in_the_perfect_film_in_r²SCAN": {"C_Q_MHz": 26.3, "η": 0.72}, "C_Q_MHz": {"r²SCAN": 54.8, "LAK": 55.8, "HSE06": 55.4}, "η": {"r²SCAN": 0.26, "LAK": 0.25, "HSE06": 0.29}}], "other_atoms_within_4_Å": {"columns": "the atom (and its neighbours), its distance from the defect in Å, C_Q in MHz in the perfect film in r²SCAN, the same here in r²SCAN, LAK and HSE06, and η here in r²SCAN", "rows": ["Zn 34 (3 O, was 4 O) 1.74 -31.8 -17.9 -18.7 -19.1 0.68", "Zn 28 (3 O, was 4 O) 2.44 -10.4 32.6 32.8 33.0 0.07", "O 73 (InZn3) 2.63 1.52 -0.76 -0.65 -0.79 0.36", "O 107 (In4) 2.70 2.33 -2.27 -2.10 -2.42 0.60", "O 111 (InZn3) 2.86 2.21 2.34 2.25 2.41 0.84", "O 135 (In2Zn2) 3.15 2.19 1.77 1.64 1.93 0.56", "O 115 (InZn3) 3.23 -3.34 -2.98 -2.88 -3.14 0.29", "O 108 (In3Zn) 3.27 -2.03 -1.42 -1.42 -1.44 0.55", "O 86 (Zn4) 3.38 -2.89 2.75 2.69 2.82 0.84", "Zn 67 (4 O) 3.47 25.0 23.7 23.9 24.5 0.94", "O 145 (InZn3) 3.58 2.32 2.52 2.48 2.60 0.59", "O 84 (In2Zn2) 3.62 -2.02 -2.22 -2.03 -2.33 0.16", "O 130 (Zn4) 3.73 2.83 3.16 3.10 3.21 0.43", "In 11 (6 O) 3.81 -147 -169 -168 -178 0.59", "Zn 57 (4 O) 3.83 21.0 -15.1 -15.3 -15.8 0.34", "Zn 30 (4 O) 3.85 -23.1 -21.1 -21.3 -21.7 0.73", "O 88 (In2Zn2) 3.91 3.36 3.65 3.37 3.83 0.40"]}, "run_times": ["r²SCAN ground state, with core levels and field gradients, in VASP, 2 runs (155 to 156 atoms): 343 to 508 s each on 16 vCPUs (AMD EPYC).", "LAK ground state, with core levels and field gradients, in VASP (155 atoms): 553 s on 16 vCPUs (AMD EPYC).", "HSE06 ground state, with core levels and field gradients, in VASP (155 atoms): 2,336 s on 16 vCPUs (Intel Xeon)."]}